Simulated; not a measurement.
{"material": "amorphous SiO₂/largely crystalline HfO₂ with an oxide layer of 75% Ge and 25% B", "family": "dipole layers between amorphous silica and largely crystalline hafnia", "design": {"dopant": "Ge", "codopant": "B", "share": 25}, "added_cations_1e14_per_cm2": {"B": 1.81, "Ge": 5.44}, "method": "Learned potentials made this structure. NEP89 quenched the two films, and PET-MAD relaxed them, and then, with every mass set to 25 u, melted the middle of the stack at 5000 K, held it at 3200 K for 4.5 ps, cooled it to 1400 K in 9 ps and then to 100 K, and relaxed it. r²SCAN at 500 eV (PAW, Γ point, dipole correction) then relaxed it for up to 12 steps, towards 0.12 eV/Å. Atoms tagged 0 stayed where the potentials put them, and those tagged 2 moved as one body. The undoped stacks' and crystalline oxides' values were calculated beforehand in the DFT code, with the same PAW files. A threshold shift is the vacuum step of a blank, which is the same stack with a layer of HfO₂, less this stack's.", "check_against_measurements": "This method missed its check: for six elements, differences between mean shifts were 0.32 V off, where 0.25 was allowed and predicting no change gives 0.44. That supports a large change's direction, and not its size. The other quantities are unchecked. No measured shift was compared for B. No measured shift was compared for Ge.", "limits": "There is no silicon channel, gate metal or fixed charge, and the layer was put at the interface by hand. The potentials have no explicit long-range electrostatics. PET-MAD's energies favour large dipoles more than r²SCAN's do, so it probably exaggerates differences between layers. The slab's free faces can set its gap. The melt's height is fixed by an assumed volume for each oxide, which the added thickness mostly repeats.", "note": "This is one small glass. Its step scatters from glass to glass by 0.6 to 1.2 V, depending on the layer, so only the mean of many is a prediction. A state's shares are as the DFT code divides it among the atoms, and another division would give other shares.", "zero_of_the_shifts": "The blank only adds HfO₂ to HfO₂, which should shift nothing, yet its vacuum step lies 0.26 ± 0.05 V from that of the stack with no layer, for an unknown cause. So the zero of these shifts is unsure by about that much, and those from the blank were mostly more negative than the measured ones. This layer's mean shift is negative from the blank and positive from the stack with no layer, so the calculation doesn't show which way it moves a threshold.", "threshold_shift_of_all_cells_V": {"mean": -0.161, "standard_error": 0.087, "cells": 124, "mean_from_the_stack_with_no_layer": 0.099}, "r2SCAN": {"vacuum_step_hafnia_less_silica_eV": -2.214, "slab_gap_eV": 3.594, "highest_filled_state_shares": {"Si": 0.02, "O": 0.94, "Hf": 0.04, "B": 0.0, "Ge": 0.0}, "lowest_empty_state_shares": {"Si": 0.0, "O": 0.4, "Hf": 0.59, "B": 0.0, "Ge": 0.01}, "threshold_shift_V": 0.818, "largest_force_left_eV_per_angstrom": 0.096, "dopants": {"B": {"effective_coordination_number": 2.99, "oxygen_bond_angstrom": 1.369, "share_of_its_oxygens_on_Si": 0.5, "share_of_its_oxygens_on_Hf": 0.17}, "Ge": {"effective_coordination_number": 4.17, "oxygen_bond_angstrom": 1.778, "share_of_its_oxygens_on_Si": 0.21, "share_of_its_oxygens_on_Hf": 0.75}}, "Si_O_Si_bridges": 41, "oxygens_on_one_Si": 14, "O_O_bonds": 0}, "structure_from_the_learned_potentials": {"cell_angstrom": [10.5, 10.5, 29.0], "elements": "Si O O Si O O O O O O O O O O Si O O O O Si O Si O Si O O O Si O O Si O Si Si O O O O O Si O O Si Si Si Si Si O O O O O O Si Si O O O Si Si Si Si O O O O O O Si Si O O O O Hf O O Hf Hf O O Hf O O O O O Hf Hf O O Hf Hf O O Hf O O O O O Hf O O O Hf Hf Hf O O Hf O O O Hf O O O O O O O O Hf O Hf Hf Hf Hf O O O O O O O O Hf Hf Hf Hf O O O B O O Ge B O O Ge Ge O Ge O Ge O O O O O Ge O O O O", "tags": "10011111001101001000000010101101100110010001010000011001001111001111100122122122222111111222112121112121222112121222112211221121211122121222111111111111111111111111111", "positions_angstrom": [[5.996, 5.879, 9.785], [6.033, 1.217, 6.315], [3.886, 8.082, 8.631], [4.595, 3.717, 13.937], [2.49, 1.647, 9.984], [8.635, 9.236, 14.092], [10.386, 0.772, 9.406], [6.826, 4.611, 10.299], [4.447, 2.524, 8.042], [1.002, 2.716, 5.278], [3.717, 4.163, 12.617], [7.364, 2.295, 11.408], [8.086, 0.843, 8.001], [1.522, 7.603, 9.816], [3.244, 1.565, 8.571], [6.092, 9.52, 7.847], [0.663, 5.579, 11.877], [9.304, 9.105, 8.05], [6.905, 5.936, 6.044], [1.547, 9.244, 5.882], [5.449, 5.414, 8.294], [9.769, 4.477, 8.511], [0.288, 3.91, 7.411], [2.596, 6.413, 6.005], [7.118, 0.324, 13.094], [10.462, 9.365, 5.603], [8.255, 9.86, 10.264], [6.982, 0.121, 7.017], [5.331, 5.09, 14.334], [4.95, 6.089, 11.006], [2.14, 1.703, 5.893], [8.98, 4.263, 11.772], [3.618, 5.551, 11.751], [4.805, 9.402, 8.818], [7.857, 9.764, 5.949], [8.842, 3.382, 9.292], [2.663, 5.315, 10.443], [8.753, 5.523, 7.821], [1.642, 5.239, 5.407], [2.918, 2.205, 16.254], [5.622, 3.816, 6.143], [9.032, 7.354, 5.986], [8.516, 5.862, 6.257], [7.039, 1.929, 12.979], [4.952, 2.414, 6.491], [0.905, 1.628, 10.358], [9.152, 8.893, 6.415], [4.192, 6.049, 5.986], [2.104, 0.169, 5.341], [2.278, 7.878, 5.3], [9.487, 4.816, 5.396], [1.265, 2.587, 16.136], [0.755, 0.991, 11.833], [5.515, 5.344, 6.658], [2.284, 7.912, 8.382], [5.385, 9.507, 10.324], [2.138, 6.531, 7.56], [2.01, 1.713, 7.529], [9.05, 10.429, 8.974], [1.234, 6.075, 10.388], [0.074, 4.063, 11.866], [7.987, 3.606, 10.673], [3.814, 0.082, 8.409], [1.738, 9.137, 7.486], [0.104, 5.49, 9.431], [0.267, 0.838, 14.026], [6.895, 7.25, 9.76], [3.055, 0.754, 15.578], [2.426, 8.001, 13.493], [0.465, 4.179, 5.821], [3.65, 2.209, 5.544], [3.032, 6.717, 12.709], [7.315, 10.112, 23.655], [2.067, 3.101, 23.673], [7.443, 8.44, 19.644], [2.067, 10.105, 23.66], [4.51, 6.598, 23.722], [2.337, 8.457, 19.512], [5.939, 3.101, 22.181], [9.754, 3.105, 23.719], [7.314, 3.108, 23.649], [0.694, 10.106, 22.189], [9.756, 6.608, 23.712], [3.036, 2.06, 17.881], [1.224, 4.907, 17.863], [0.346, 1.258, 18.273], [1.171, 3.175, 19.942], [6.137, 5.518, 16.07], [7.626, 4.519, 19.603], [2.066, 6.608, 23.671], [4.51, 3.096, 23.716], [0.696, 3.107, 22.198], [2.252, 5.001, 19.612], [6.202, 8.646, 18.056], [10.079, 4.856, 21.903], [3.72, 9.417, 15.465], [2.103, 8.353, 21.709], [3.466, 10.298, 19.739], [5.795, 0.924, 18.063], [4.075, 4.486, 19.165], [7.351, 8.355, 21.704], [10.428, 6.542, 17.849], [10.078, 8.357, 21.897], [1.049, 6.658, 20.016], [2.106, 4.858, 21.716], [8.609, 8.356, 23.286], [3.359, 1.348, 23.294], [7.137, 1.332, 19.494], [3.632, 9.152, 17.613], [7.353, 4.863, 21.7], [2.005, 1.306, 19.469], [4.51, 10.098, 23.719], [9.416, 5.045, 18.906], [9.756, 10.106, 23.712], [8.606, 1.356, 23.283], [7.35, 1.356, 21.697], [9.434, 4.288, 16.321], [6.276, 3.06, 20.131], [10.078, 1.359, 21.899], [4.823, 1.349, 21.897], [0.445, 10.071, 16.229], [3.73, 3.241, 15.286], [4.828, 4.852, 21.906], [3.358, 8.348, 23.295], [6.772, 3.57, 16.062], [10.378, 8.61, 14.818], [8.606, 4.856, 23.286], [10.018, 9.786, 18.183], [5.94, 10.102, 22.186], [8.508, 10.262, 19.501], [8.491, 9.529, 16.829], [3.502, 9.208, 13.465], [2.103, 1.36, 21.709], [4.826, 8.35, 21.904], [8.515, 2.729, 18.921], [7.316, 6.607, 23.665], [5.712, 9.449, 15.509], [0.697, 6.606, 22.194], [5.945, 6.602, 22.191], [3.362, 4.849, 23.299], [10.271, 3.325, 17.911], [3.576, 6.887, 19.547], [0.905, 10.035, 20.006], [4.635, 6.339, 17.069], [7.665, 9.56, 13.197], [0.862, 8.264, 13.127], [2.248, 7.98, 15.168], [7.012, 8.738, 16.39], [0.508, 1.674, 12.974], [0.466, 3.052, 13.106], [6.026, 10.001, 20.114], [4.955, 5.97, 18.761], [8.329, 3.153, 15.545], [6.26, 6.627, 20.032], [4.871, 10.022, 18.561], [9.085, 7.782, 18.823], [0.235, 1.217, 15.708], [7.271, 7.102, 15.879], [10.112, 7.104, 16.007], [0.56, 3.195, 10.559], [5.596, 2.511, 13.452], [7.196, 8.548, 12.376], [6.937, 8.76, 10.678], [6.545, 5.134, 18.129], [9.203, 1.799, 16.379], [8.233, 2.598, 13.89], [0.993, 8.31, 18.045]]}, "structure_after_r2SCAN": {"cell_angstrom": [10.5, 10.5, 29.0], "elements": "Si O O Si O O O O O O O O O O Si O O O O Si O Si O Si O O O Si O O Si O Si Si O O O O O Si O O Si Si Si Si Si O O O O O O Si Si O O O Si Si Si Si O O O O O O Si Si O O O O Hf O O Hf Hf O O Hf O O O O O Hf Hf O O Hf Hf O O Hf O O O O O Hf O O O Hf Hf Hf O O Hf O O O Hf O O O O O O O O Hf O Hf Hf Hf Hf O O O O O O O O Hf Hf Hf Hf O O O B O O Ge B O O Ge Ge O Ge O Ge O O O O O Ge O O O O", "tags": "10011111001101001000000010101101100110010001010000011001001111001111100122122122222111111222112121112121222112121222112211221121211122121222111111111111111111111111111", "positions_angstrom": [[6.062, 5.888, 9.745], [6.033, 1.217, 6.315], [3.886, 8.082, 8.631], [4.888, 3.804, 13.847], [2.491, 1.64, 9.987], [8.671, 9.219, 14.03], [10.387, 0.786, 9.358], [6.846, 4.608, 10.319], [4.447, 2.524, 8.042], [1.002, 2.716, 5.278], [3.947, 4.23, 12.577], [7.486, 2.254, 11.355], [8.086, 0.843, 8.001], [1.535, 7.601, 9.823], [3.244, 1.565, 8.571], [6.092, 9.52, 7.847], [0.708, 5.586, 11.874], [9.304, 9.105, 8.05], [6.905, 5.936, 6.044], [1.547, 9.244, 5.882], [5.449, 5.414, 8.294], [9.769, 4.477, 8.511], [0.288, 3.91, 7.411], [2.596, 6.413, 6.005], [7.156, 0.25, 12.958], [10.462, 9.365, 5.603], [8.273, 9.86, 10.259], [6.982, 0.121, 7.017], [5.71, 5.136, 14.218], [5.017, 6.184, 10.939], [2.14, 1.703, 5.893], [9.019, 4.266, 11.777], [3.73, 5.606, 11.716], [4.805, 9.402, 8.818], [7.857, 9.764, 5.949], [8.858, 3.38, 9.283], [2.717, 5.329, 10.459], [8.753, 5.523, 7.821], [1.642, 5.239, 5.407], [3.325, 2.297, 16.182], [5.622, 3.816, 6.143], [9.032, 7.354, 5.986], [8.516, 5.862, 6.257], [7.194, 1.854, 12.914], [4.952, 2.414, 6.491], [0.897, 1.63, 10.316], [9.152, 8.893, 6.415], [4.192, 6.049, 5.986], [2.104, 0.169, 5.341], [2.278, 7.878, 5.3], [9.487, 4.816, 5.396], [1.669, 2.66, 16.019], [0.691, 0.982, 11.782], [5.515, 5.344, 6.658], [2.284, 7.912, 8.382], [5.411, 9.471, 10.319], [2.138, 6.531, 7.56], [2.01, 1.713, 7.529], [9.051, 10.432, 8.961], [1.274, 6.067, 10.38], [0.118, 4.07, 11.853], [8.029, 3.614, 10.666], [3.814, 0.082, 8.409], [1.738, 9.137, 7.486], [0.13, 5.478, 9.434], [0.482, 0.847, 14.014], [6.984, 7.24, 9.677], [3.477, 0.816, 15.598], [2.772, 8.002, 13.647], [0.465, 4.179, 5.821], [3.65, 2.209, 5.544], [3.175, 6.752, 12.701], [7.883, 10.271, 23.576], [2.635, 3.26, 23.593], [7.971, 8.59, 19.551], [2.636, 10.265, 23.581], [5.079, 6.757, 23.642], [2.924, 8.629, 19.423], [6.508, 3.26, 22.102], [10.323, 3.264, 23.639], [7.883, 3.267, 23.569], [1.263, 10.265, 22.11], [10.324, 6.767, 23.633], [3.466, 2.262, 17.807], [1.701, 5.004, 17.776], [0.831, 1.419, 18.195], [1.699, 3.321, 19.936], [6.545, 5.57, 15.946], [8.115, 4.702, 19.501], [2.635, 6.767, 23.592], [5.079, 3.255, 23.637], [1.265, 3.266, 22.118], [2.757, 5.109, 19.526], [6.769, 8.811, 17.955], [10.648, 5.015, 21.824], [4.184, 9.463, 15.414], [2.671, 8.513, 21.63], [3.992, 10.507, 19.659], [6.304, 1.097, 17.978], [4.582, 4.606, 19.108], [7.92, 8.514, 21.625], [11.009, 6.721, 17.836], [10.646, 8.516, 21.818], [1.587, 6.786, 19.926], [2.674, 5.017, 21.637], [9.178, 8.515, 23.207], [3.927, 1.508, 23.215], [7.653, 1.517, 19.389], [4.182, 9.24, 17.614], [7.921, 5.023, 21.62], [2.492, 1.485, 19.391], [5.078, 10.257, 23.64], [9.861, 5.223, 18.693], [10.324, 10.265, 23.632], [9.174, 1.515, 23.204], [7.918, 1.516, 21.618], [9.822, 4.255, 16.065], [6.801, 3.23, 20.06], [10.647, 1.518, 21.82], [5.392, 1.508, 21.818], [0.919, 10.136, 16.182], [4.08, 3.364, 15.227], [5.397, 5.011, 21.827], [3.927, 8.507, 23.215], [7.15, 3.609, 15.998], [10.421, 8.777, 14.868], [9.175, 5.015, 23.207], [10.568, 9.926, 18.144], [6.509, 10.261, 22.107], [8.993, 10.435, 19.341], [9.052, 9.515, 16.627], [3.762, 9.284, 13.463], [2.671, 1.52, 21.63], [5.395, 8.509, 21.824], [9.005, 2.91, 18.816], [7.885, 6.766, 23.586], [6.165, 9.539, 15.434], [1.266, 6.766, 22.115], [6.514, 6.761, 22.112], [3.93, 5.008, 23.22], [10.691, 3.491, 17.701], [4.111, 7.011, 19.493], [1.432, 10.188, 19.928], [5.101, 6.442, 16.979], [7.702, 9.498, 13.109], [1.19, 8.358, 13.455], [3.024, 7.811, 15.268], [7.492, 8.802, 16.247], [0.577, 1.677, 12.93], [0.549, 3.052, 13.077], [6.554, 10.15, 20.031], [5.455, 6.086, 18.664], [8.657, 3.078, 15.433], [6.826, 6.757, 19.931], [5.407, 10.186, 18.493], [9.661, 7.985, 18.802], [0.65, 1.276, 15.672], [7.697, 7.143, 15.772], [10.559, 7.224, 16.025], [0.581, 3.203, 10.539], [5.807, 2.532, 13.402], [7.259, 8.46, 12.316], [6.972, 8.729, 10.625], [7.009, 5.23, 18.021], [9.592, 1.802, 16.346], [8.444, 2.383, 13.844], [1.568, 8.488, 17.99]]}, "run_times": ["melt and quench of 2 cells with the learned potential PET-MAD, 64 runs (167 atoms): 2,628 to 5,734 s each on 4 vCPUs (AMD EPYC, Intel Xeon).", "r²SCAN relaxation, 127 runs (167 atoms): 89 to 947 s each on 16 vCPUs (AMD EPYC, Intel Xeon).", "HSE06 single point, 4 runs (167 atoms): 550 to 1,149 s each on 16 vCPUs (AMD EPYC, Intel Xeon)."]}